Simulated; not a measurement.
{"film": "amorphous InGaZnO₄ (cooled at 3 K/ps)", "defect": "one added H", "series": "Added H atoms in amorphous InGaZnO₄ (cooled at 3 K/ps), from site to site", "method": "Plane-wave PAW DFT in our DFT code, at the one k-point (¼, ¼, ¼) and at the film's own fixed lattice. r²SCAN found the structures, with the middle of a smooth cutoff at 330 eV in the searches and then at 540 eV. HSE06, DD-PBE0 and HISS are single points at those structures, at 510 eV. DD-PBE0 has 1/ε∞ = 0.275 of exact exchange, by the film's calculated ε∞, and HISS is a double range-separated hybrid. An even number of electrons was relaxed without spin, and then tested for a lower magnetic state in r²SCAN, but in the hybrids only at saddles with a narrow gap. \"HSE06, relaxed\" is no single point, but has each structure converged again in HSE06. At each charge DFT relaxed starting structures about the site, and for a full shell that stayed there a learned potential proposed more. The lowest form at the site was taken, which needn't be the lowest in the cell. Where hops were searched, it then settled, step by step, into any lower minimum that it reaches with its electrons kept, either over less than 0.2 eV or, if that minimum is no hop away, by a way no higher than its lowest hop. Values are for the settled form unless they say otherwise. H was searched throughout one sphere, of radius 3.5 Å about an O, so its forms lie at different places. At +1 it's a hydroxyl. At −1 it was searched as H⁻ on metal, and separately as a hydroxyl beside two electrons that metals trap within 4.2 Å of the H, and a level takes the lower of those in each method unless it says otherwise. That second search mostly began by drawing two metals together as the O between them made way. It had no learned potential, hops or settling, so how fast its form arises is unknown, and charge 0 wasn't started from it. A hop moves an O or H by over 1.5 Å to another site, or changes what an H is bonded to. It keeps any trapped electrons at every minimum and saddle on its way, and in r²SCAN has a barrier back of at least 0.15 eV. Its barrier is r²SCAN's highest saddle over the start, with no zero-point energy or correction for images. Where it has several, those within 0.1 eV of that one were tested too, and some lower ones, as where its prefactor is large. Its rate adds the waiting time over any of them that lengthens the wait by a quarter or more in some method. An untested one may still be the slowest. A rate is along that one way, and counts no time in any minimum but the start. A hop's end may fall further. A single hop may be undone, so these aren't the activation energies of diffusion. Climbing-image nudged elastic bands (NEBs) ran towards the likeliest neighbouring minima. A saddle was sought at each hump, and any that converged was relaxed down both sides, until saddles, or NEBs with no hump, joined the two ends, or a few rounds had run. The lowest hops found are given, with each sort of end in turn. Rates are from harmonic transition-state theory with quantum modes and no thermal expansion, times Skodje and Truhlar's tunnelling factor for a parabolic barrier. A prefactor is one saddle's rate divided by exp(−barrier/kT), so it includes the zero-point energy, which the barrier leaves out. Every method's rate has r²SCAN's prefactor, in which any other mode within 15 cm⁻¹ of zero counts as 15. The modes are the whole cell's, at the lower cutoff. Structures and charges are r²SCAN's. In, Ga and Zn count as bonded to O within 2.65, 2.35 and 2.5 Å, and to H within 2.45, 2.2 and 2.25. A bond to O is broken or made if it passes that by 0.15 Å on both sides. Coordinates are in Å from the O, the vacant site, the H or the middle of two H.", "film's_making": "The film is modelled by 8 cubic, periodic and stoichiometric cells of 168 atoms, with no surface and no hydrogen of their own. A learned potential cooled each from a melt, at 3 K/ps from 1,900 to 700 K, at no pressure. r²SCAN relaxed the cells to zero pressure, though a cube keeps a shear stress of about 1 GPa, and aged them: it put a vacancy (neutral, and +2) or a proton at each O, or a hydride beside each metal atom, relaxed, undid that and relaxed again, and kept any form that was over 0.04 eV lower with no O–O or metal–metal bond. A wider search can still find lower ones. A sputtered or ALD film isn't made so, and its structure may differ.", "known_errors": "At 34 sites r²SCAN's search was repeated with twice the effort and another seed. Of their 50 lowest barriers, 37 stayed within 0.05 eV. The rest moved by a median of 24%, and three several-fold, mostly as the defect began in another form. At the full cutoff and with opposite finite differences, 12 hops' r²SCAN prefactors moved by 0.08 of a decade (root mean square; 20%), but the harmonic approximation itself wasn't tested. Converged again in cells eight times as large, in r²SCAN at the lower cutoff, 61 barriers moved by 0.10 eV (root mean square; 12% of their mean), and most where the defect rearranges the film widely. Nine more had saddles whose filled level lay over r²SCAN's conduction edge or within 0.3 eV of it, and at least four of those ionised. Even with their electrons kept at the defect, the nine fell by 25% on average (17% in HSE06 at those structures), and two by over 75%. At the same structures, 31 r²SCAN barriers differed in VASP by 0.05 eV (root mean square; 6%). Against the RPA at the same structures, 36 barriers of defects with H were on average 12% lower in r²SCAN, and 7 to 8% in HSE06 and DD-PBE0, while HISS's scattered by 12%. For 24 of bare vacancies, the root mean square difference was 5% in HSE06 and DD-PBE0, 10% in r²SCAN and 14% in HISS. ", "lab_check": "We found no measurement of single hops in a film, or of H⁻'s, so only H⁺'s long-range diffusion was tested. For H⁺ in crystalline In₂O₃, HSE06's diffusivity at 450 °C was 6 times the measured one, within our bar of 30 times, but its activation energy was 44% (0.21 eV) too high, which misses our bar of 25%. In amorphous InGaZnO₄, HSE06's diffusivity (a geometric mean of eight cells) was off from four measured ones by a factor of 12 (from the logarithms' root mean square), within the bar of 30, being about 12 times too low at 100 °C and 19 times too high at 400. Its activation energy was 54% (0.44 eV) over the slope through those four, which misses the bar of 25%, and the other methods' were 46 to 68% over. The search was widened after the first comparison, in which HSE06 had a factor of 14 and 61%. The four are from one study, by way of a later paper's figure, of films rich in H whose ratio we took to be 1:1:1, and don't lie on one line: deuterium's slope up to 200 °C is 0.89 eV, and H's from 300 °C is 1.29. In crystalline ZnO, where we set no bar as measured slopes disagree, HSE06's diffusivity at 300 °C was about 85 times two measured ones, which traps may lower. Models of films' anneals and transistors' drift that were built on like calculations have missed their tests against measurements.", "cell": {"atoms": "In24 Ga24 Zn24 O96", "side_Å": 12.9, "film's_density_g/cm³": 5.88}, "site": "cell 6, site 88, an O that was chosen at random, apart from its cell's others", "charges": [{"charge": "+1", "start": {"hydrogen_is": "a hydroxyl", "hydrogen": [{"nearest_O_Å": 1.018, "next_O_Å": 1.54, "between_those_O_Å": 2.54, "nearest_O's_metals": "Ga at 1.89 Å (4 O), Zn at 2.03 Å (4 O), Zn at 2.13 Å (5 O)", "Bader_charge_e": 0.61}]}, "search": "19 relaxations at neighbouring places, 21 NEBs and 23 saddles", "hops": [{"hop": "the proton moves to another O", "saddles_on_the_way": 1, "H_moves_Å": [1.47], "film's_change": {"furthest_move": "O by 0.78 Å", "move_over_0.5_Å": "1 O", "bonds_made": "1 Zn–O"}, "saddle": {"its_unstable_mode_moves_most": "H", "hydrogen": [{"nearest_O_Å": 1.206, "next_O_Å": 1.25, "between_those_O_Å": 2.41, "nearest_O's_metals": "Zn at 2.10 Å (5 O), In at 2.16 Å (5 O), In at 2.17 Å (5 O)", "Bader_charge_e": 0.6}], "atoms_within_3.5_Å_of_the_moving_H_xyz": "H 0.00 0.00 0.00; O -0.87 -0.82 0.17; O 0.84 0.68 -0.63; In -0.93 -0.34 -1.94; Zn 0.99 2.14 0.77; In 0.58 -2.14 1.11; O -0.48 1.54 2.04; Ga 2.35 -0.25 -1.23; O 2.10 -1.89 -0.45; O 0.85 -0.87 2.81; Zn -2.83 -0.75 0.91; Zn -1.97 2.20 0.89; Ga -0.73 0.11 3.14; O -2.28 1.28 -2.05; O -0.55 3.27 -0.05; O -0.58 -2.41 -2.24", "imaginary_wavenumber_cm⁻¹": 989}, "end": {"hydrogen_is": "a hydroxyl", "hydrogen": [{"nearest_O_Å": 0.993, "next_O_Å": 1.73, "between_those_O_Å": 2.67, "nearest_O's_metals": "Ga at 1.89 Å (4 O), Zn at 2.07 Å (5 O)", "Bader_charge_e": 0.6}]}, "end_over_the_start_eV": {"r²SCAN": 0.64, "HSE06": 0.6, "DD-PBE0": 0.6, "HISS": 0.55, "HSE06, relaxed": 0.61}, "barrier_eV": {"r²SCAN": 0.86, "HSE06": 0.85, "DD-PBE0": 0.85, "HISS": 0.86, "HSE06, relaxed": 0.85}, "barrier's_range_across_methods": {"eV": 0.02, "percent_of_their_mean": 2}, "zero-point_change_eV": -0.1, "rates": {"100 °C": {"prefactor_THz": 170.0, "log10_of_the_rate_per_second": {"r²SCAN": 2.5, "HSE06": 2.8, "DD-PBE0": 2.7, "HISS": 2.6, "HSE06, relaxed": 2.7}, "range_in_decades": 0.2, "H's_rate_over_D's": 4.0}, "250 °C": {"prefactor_THz": 58.0, "log10_of_the_rate_per_second": {"r²SCAN": 5.4, "HSE06": 5.6, "DD-PBE0": 5.6, "HISS": 5.4, "HSE06, relaxed": 5.5}, "range_in_decades": 0.2, "H's_rate_over_D's": 2.6}, "400 °C": {"prefactor_THz": 35.0, "log10_of_the_rate_per_second": {"r²SCAN": 7.1, "HSE06": 7.2, "DD-PBE0": 7.2, "HISS": 7.1, "HSE06, relaxed": 7.2}, "range_in_decades": 0.1, "H's_rate_over_D's": 2.1}}}, {"hop": "the proton moves to another O", "saddles_on_the_way": 2, "H_moves_Å": [5.29], "film's_change": {"furthest_move": "Zn by 0.93 Å", "move_over_0.5_Å": "1 Zn and 2 O", "bonds_broken": "2 Zn–O", "bonds_made": "2 Zn–O"}, "saddle": {"its_unstable_mode_moves_most": "H", "hydrogen": [{"nearest_O_Å": 0.967, "next_O_Å": 2.04, "between_those_O_Å": 2.97, "nearest_O's_metals": "Zn at 1.93 Å (5 O), In at 2.16 Å (5 O)", "Bader_charge_e": 0.57}], "atoms_within_3.5_Å_of_the_moving_H_xyz": "H 0.00 0.00 0.00; O 0.89 0.19 0.33; O -1.83 -0.87 -0.26; Zn -1.13 -1.18 1.43; O -1.20 2.14 0.40; O -0.16 0.99 -2.28; In 1.73 1.19 -1.38; Zn 2.00 -0.97 1.39; In -2.08 1.18 -1.19; Zn 0.89 -2.05 -1.77; O -0.99 0.25 2.69; Zn 0.46 2.98 0.90; O 2.09 -2.38 -0.17; O 2.28 -0.71 -2.16; O 2.19 2.73 -0.09", "imaginary_wavenumber_cm⁻¹": 213}, "end": {"hydrogen_is": "a hydroxyl", "hydrogen": [{"nearest_O_Å": 1.013, "next_O_Å": 1.62, "between_those_O_Å": 2.6, "nearest_O's_metals": "Zn at 1.96 Å (5 O), Zn at 2.10 Å (4 O), In at 2.30 Å (5 O)", "Bader_charge_e": 0.61}]}, "end_over_the_start_eV": {"r²SCAN": 0.18, "HSE06": 0.24, "DD-PBE0": 0.25, "HISS": 0.31, "HSE06, relaxed": 0.25}, "barrier_eV": {"r²SCAN": 0.91, "HSE06": 0.98, "DD-PBE0": 1.0, "HISS": 1.06, "HSE06, relaxed": 0.99}, "barrier's_range_across_methods": {"eV": 0.15, "percent_of_their_mean": 15}, "zero-point_change_eV": -0.05, "rates": {"100 °C": {"prefactor_THz": 58.0, "log10_of_the_rate_per_second": {"r²SCAN": 1.5, "HSE06": 0.5, "DD-PBE0": 0.3, "HISS": -0.6, "HSE06, relaxed": 0.3}, "range_in_decades": 2.0, "H's_rate_over_D's": 1.1}, "250 °C": {"prefactor_THz": 57.0, "log10_of_the_rate_per_second": {"r²SCAN": 5.0, "HSE06": 4.3, "DD-PBE0": 4.1, "HISS": 3.5, "HSE06, relaxed": 4.2}, "range_in_decades": 1.5, "H's_rate_over_D's": 1.1}, "400 °C": {"prefactor_THz": 60.0, "log10_of_the_rate_per_second": {"r²SCAN": 7.0, "HSE06": 6.4, "DD-PBE0": 6.3, "HISS": 5.8, "HSE06, relaxed": 6.3}, "range_in_decades": 1.1, "H's_rate_over_D's": 1.1}}}, {"hop": "the proton moves to another O", "saddles_on_the_way": 1, "H_moves_Å": [2.13], "film's_change": {"furthest_move": "O by 0.78 Å", "move_over_0.5_Å": "1 O", "bonds_made": "1 Zn–O"}, "saddle": {"its_unstable_mode_moves_most": "H", "hydrogen": [{"nearest_O_Å": 1.198, "next_O_Å": 1.22, "between_those_O_Å": 2.41, "nearest_O's_metals": "Zn at 2.05 Å (5 O), In at 2.17 Å (5 O), In at 2.31 Å (5 O)", "Bader_charge_e": 0.6}], "atoms_within_3.5_Å_of_the_moving_H_xyz": "H 0.00 0.00 0.00; O 0.31 -0.06 -1.16; O -0.49 0.19 1.10; Zn -1.67 0.42 -0.91; Ga 0.82 1.36 1.67; In 2.20 -0.90 -0.49; O 2.36 0.35 1.27; In -1.34 -1.28 2.33; O 1.03 2.76 0.53; O -2.01 2.29 -0.73; O -1.27 -2.82 0.96; O -3.18 -0.84 -0.46; In 0.75 1.00 -3.16; Zn -0.47 3.39 -0.63", "imaginary_wavenumber_cm⁻¹": 678}, "end": {"hydrogen_is": "a hydroxyl", "hydrogen": [{"nearest_O_Å": 0.988, "next_O_Å": 1.72, "between_those_O_Å": 2.64, "nearest_O's_metals": "Ga at 1.88 Å (4 O), In at 2.12 Å (5 O)", "Bader_charge_e": 0.59}]}, "end_over_the_start_eV": {"r²SCAN": 0.83, "HSE06": 0.81, "DD-PBE0": 0.81, "HISS": 0.8, "HSE06, relaxed": 0.82}, "barrier_eV": {"r²SCAN": 0.99, "HSE06": 0.98, "DD-PBE0": 0.98, "HISS": 1.0, "HSE06, relaxed": 0.98}, "barrier's_range_across_methods": {"eV": 0.02, "percent_of_their_mean": 2}, "zero-point_change_eV": -0.11, "rates": {"100 °C": {"prefactor_THz": 68.0, "log10_of_the_rate_per_second": {"r²SCAN": 0.5, "HSE06": 0.6, "DD-PBE0": 0.6, "HISS": 0.4, "HSE06, relaxed": 0.6}, "range_in_decades": 0.2, "H's_rate_over_D's": 3.4}, "250 °C": {"prefactor_THz": 27.0, "log10_of_the_rate_per_second": {"r²SCAN": 3.9, "HSE06": 4.0, "DD-PBE0": 4.0, "HISS": 3.8, "HSE06, relaxed": 4.0}, "range_in_decades": 0.2, "H's_rate_over_D's": 2.4}, "400 °C": {"prefactor_THz": 17.0, "log10_of_the_rate_per_second": {"r²SCAN": 5.8, "HSE06": 5.9, "DD-PBE0": 5.9, "HISS": 5.8, "HSE06, relaxed": 5.9}, "range_in_decades": 0.1, "H's_rate_over_D's": 2.0}}}]}, {"charge": "−1", "start": {"hydrogen_is": "H on metal", "hydrogen": [{"nearest_O_Å": 2.438, "its_metals": "Ga at 1.80 Å (4 O), In at 1.94 Å (4 O)", "Bader_charge_e": -0.47}]}, "search": "22 relaxations at neighbouring places, 19 NEBs and 19 saddles", "ionising": "It can give electrons to the conduction band, as it becomes a hydroxyl. In r²SCAN the lowest such way found has its top 0.91 eV over the start. That is only an upper bound, and has no rate, since the band lies well over its true edge at this k-point. That way is lower than any hop that was found at this charge, so in r²SCAN it would probably ionise first.", "hops": [{"hop": "H moves among the metals", "saddles_on_the_way": 1, "H_moves_Å": [3.68], "film's_change": {"furthest_move": "Zn by 0.84 Å", "move_over_0.5_Å": "1 Zn and 2 O", "bonds_broken": "1 In–O and 2 Zn–O", "bonds_made": "2 In–O and 1 Ga–O"}, "saddle": {"its_unstable_mode_moves_most": "H", "hydrogen": [{"nearest_O_Å": 2.353, "its_metals": "In at 1.77 Å (4 O), Zn at 1.99 Å (4 O)", "Bader_charge_e": -0.37}], "atoms_within_3.5_Å_of_the_moving_H_xyz": "H 0.00 0.00 0.00; In -1.77 0.04 0.04; Zn 1.88 0.51 -0.42; O 1.54 -1.37 -1.14; O 0.85 1.83 -1.44; O -1.31 -1.88 -1.03; O -1.36 1.79 1.21; O 1.52 1.63 1.31; Zn 0.01 1.12 2.43; Zn 0.23 2.77 0.19; O 0.31 -0.80 2.71; Zn 0.32 -2.93 -0.15; In -0.10 -1.40 -2.62; O -2.59 -1.32 1.41; Ga 1.88 -1.75 2.35", "imaginary_wavenumber_cm⁻¹": 140}, "end": {"hydrogen_is": "H on metal", "hydrogen": [{"nearest_O_Å": 2.25, "its_metals": "Zn at 1.71 Å (4 O), In at 1.96 Å (5 O)", "Bader_charge_e": -0.47}]}, "end_over_the_start_eV": {"r²SCAN": 0.46, "HSE06": 0.44, "DD-PBE0": 0.43, "HISS": 0.38, "HSE06, relaxed": 0.44}, "barrier_eV": {"r²SCAN": 1.06, "HSE06": 1.04, "DD-PBE0": 1.04, "HISS": 1.02, "HSE06, relaxed": 1.02}, "barrier's_range_across_methods": {"eV": 0.04, "percent_of_their_mean": 4}, "zero-point_change_eV": 0.01, "rates": {"100 °C": {"prefactor_THz": 2.4, "log10_of_the_rate_per_second": {"r²SCAN": -1.9, "HSE06": -1.6, "DD-PBE0": -1.6, "HISS": -1.4, "HSE06, relaxed": -1.4}, "range_in_decades": 0.5, "H's_rate_over_D's": 1.1}, "250 °C": {"prefactor_THz": 2.7, "log10_of_the_rate_per_second": {"r²SCAN": 2.2, "HSE06": 2.4, "DD-PBE0": 2.4, "HISS": 2.6, "HSE06, relaxed": 2.6}, "range_in_decades": 0.4, "H's_rate_over_D's": 1.1}, "400 °C": {"prefactor_THz": 2.9, "log10_of_the_rate_per_second": {"r²SCAN": 4.5, "HSE06": 4.7, "DD-PBE0": 4.7, "HISS": 4.8, "HSE06, relaxed": 4.8}, "range_in_decades": 0.3, "H's_rate_over_D's": 1.1}}}, {"hop": "H moves among the metals", "saddles_on_the_way": 2, "H_moves_Å": [2.94], "film's_change": {"furthest_move": "O by 1.20 Å", "move_over_0.5_Å": "6 O, 1 In and 1 Ga", "bonds_broken": "2 In–O, 2 Ga–O and 2 Zn–O", "bonds_made": "2 In–O and 1 Ga–O"}, "saddle": {"its_unstable_mode_moves_most": "H", "hydrogen": [{"nearest_O_Å": 2.165, "its_metals": "Ga at 1.85 Å (4 O), In at 1.88 Å (6 O)", "Bader_charge_e": -0.47}], "atoms_within_3.5_Å_of_the_moving_H_xyz": "H 0.00 0.00 0.00; Ga -0.97 -0.86 1.31; In -0.63 1.67 -0.58; O 0.59 -1.87 0.92; O -2.17 0.56 0.72; O 0.85 0.46 -2.21; Ga 1.88 -0.74 -1.35; O 0.83 2.31 0.90; O 2.80 -0.15 0.18; Zn -2.61 -0.69 -0.87; Ga 2.27 1.29 1.27; O -1.96 0.85 -2.17; O -2.05 -2.24 0.58; O -1.64 -1.89 -2.10; O 1.67 -2.55 -1.45; O -1.15 -0.61 3.14; In -0.21 -3.44 -0.28", "imaginary_wavenumber_cm⁻¹": 53}, "end": {"hydrogen_is": "H on metal", "hydrogen": [{"nearest_O_Å": 2.37, "its_metals": "Ga at 1.73 Å (4 O), In at 1.90 Å (5 O)", "Bader_charge_e": -0.47}]}, "end_over_the_start_eV": {"r²SCAN": 0.84, "HSE06": 0.78, "DD-PBE0": 0.77, "HISS": 0.68, "HSE06, relaxed": 0.78}, "barrier_eV": {"r²SCAN": 1.07, "HSE06": 0.99, "DD-PBE0": 0.98, "HISS": 0.92, "HSE06, relaxed": 0.99}, "barrier's_range_across_methods": {"eV": 0.14, "percent_of_their_mean": 15}, "zero-point_change_eV": 0.03, "rates": {"100 °C": {"prefactor_THz": 0.42, "log10_of_the_rate_per_second": {"r²SCAN": -2.8, "HSE06": -1.7, "DD-PBE0": -1.6, "HISS": -0.9, "HSE06, relaxed": -1.7}, "range_in_decades": 1.9, "H's_rate_over_D's": 1.0}, "250 °C": {"prefactor_THz": 0.5, "log10_of_the_rate_per_second": {"r²SCAN": 1.4, "HSE06": 2.2, "DD-PBE0": 2.3, "HISS": 2.8, "HSE06, relaxed": 2.2}, "range_in_decades": 1.4, "H's_rate_over_D's": 1.0}, "400 °C": {"prefactor_THz": 0.54, "log10_of_the_rate_per_second": {"r²SCAN": 3.7, "HSE06": 4.4, "DD-PBE0": 4.4, "HISS": 4.8, "HSE06, relaxed": 4.4}, "range_in_decades": 1.1, "H's_rate_over_D's": 1.0}}}]}], "note_on_the_runs": "A run of rough relaxations has up to four, with the time of all and the steps of the longest.", "run_times": ["rough r²SCAN relaxations of a search, in our DFT code, 11 runs (169 atoms): 107 to 517 s each on 8 vCPUs (AMD EPYC, Intel Xeon).", "rough r²SCAN bands, with their saddles and descents, in our DFT code, 40 runs (169 atoms): 145 to 1,669 s each on 8 vCPUs (AMD EPYC).", "r²SCAN saddle search and single point, in our DFT code, 6 runs (169 atoms): 240 to 259 s each on 8 vCPUs (AMD EPYC).", "single points in HSE06, DD-PBE0, HISS, with the search for lower states, in our DFT code, 10 runs (169 atoms): 38 to 101 s each on one H200.", "HSE06 saddle search and single point, in our DFT code, 5 runs (169 atoms): 27 to 62 s each on one H200.", "r²SCAN relaxation and single point, in our DFT code, 5 runs (169 atoms): 186 to 244 s each on 8 vCPUs (AMD EPYC).", "HSE06 relaxation and single point, in our DFT code, 5 runs (169 atoms): 21 to 23 s each on one H200.", "the whole cell's rough r²SCAN force constants, by finite differences, in our DFT code, 7 runs (169 atoms): 166 to 210 s each on one H200."]}